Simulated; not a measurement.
{"formula": "Tl2GeSe3", "space_group": "P-1", "property": "point defect", "of": {"defect": "Se on Ge's site"}, "method": {"name": "r²SCAN+rVV10 supercell at one k-point, searched from several starting structures in PBEsol, corrected for its size, and set against HSE06's band edges", "program": "VASP 6.6.1, with our DFT code for the band edges and the permittivity, and pydefect 0.10.1 for the correction", "known_error": "This sort of defect wasn't checked systematically, but donors' levels deeper than 0.1 eV were 0.4 eV from measured ones on average, and anion vacancies' 0.6 eV, and localised holes were up to 0.8 eV too deep; formation energies were 0.5 eV off for Schottky and Frenkel pairs, nearly all in halides, and a like calculation of neutral oxygen vacancies was 0.8 eV off."}, "notes": ["Charges from +2 to −2 were calculated, in a supercell of 48 atoms whose images lie 11.2 Å apart. There, at one mean-value k-point, away from Γ, VASP relaxed 19 defect structures with PBEsol, and then, with r²SCAN+rVV10, the best at each charge that the defect held. A relaxation stops, often at its first step in the second functional, once it is predicted to gain under 4 meV more in the first or 8 meV in the second, and that gain is counted. One that runs out of steps may have up to 50 meV left. The size correction (after Kumagai and Oba) uses a static permittivity of 15 to 28 by axis.", "The remaining notes are on the crystal's structure and ground state.", "The gap in r²SCAN+rVV10 is typically 20 to 30% too narrow, by our tests."], "caution": "Some of these results are doubtful; see the notes after them.", "values": {"host_band_gap_eV": 1.6, "stable_charges": [2, 0, -1, -2], "transition_levels": [{"charges": "+2/0", "above_valence_band_eV": 0.33, "below_conduction_band_eV": 1.27}, {"charges": "0/-1", "above_valence_band_eV": null, "below_conduction_band_eV": null}, {"charges": "-1/-2", "above_valence_band_eV": 0.86, "below_conduction_band_eV": 0.73}], "formation_energy_with_fermi_level_at_valence_band_top_eV": {"+2": 0.53, "+1": 1.15, "0": 1.18, "-1": 1.77, "-2": 2.64}, "formation_energy_with_fermi_level_in_mid_gap_eV": 0.98, "growth_for_these_energies": {"favours_the_defect": "most", "chemical_potentials_from_elements_at_0_K_eV": {"Se": -0.06, "Ge": -0.96}, "in_equilibrium_with": ["solid Tl₄GeSe₄ from the Materials Project", "solid Tl₂GeSe₄ (structure by analogy)"]}, "opposite_growth": {"chemical_potentials_from_elements_at_0_K_eV": {"Se": -0.46, "Ge": -0.11}, "in_equilibrium_with": ["solid Tl₂Ge₂Se₅ from the Materials Project", "solid Tl₃GeSe₃ (structure by analogy)"], "adds_to_formation_energy_eV": 1.25}, "unpaired_electrons": {"+2": 0, "0": 0, "-1": 1, "-2": 0}}, "structure": {"cell": {"a": 6.893, "b": 6.885, "c": 8.728, "alpha": 91.09, "beta": 110.97, "gamma": 113.61}, "sites": [["Tl", "2i", 0.1126, 0.4422, 0.3322], ["Tl", "2i", 0.2503, 0.1778, 0.8938], ["Ge", "2i", 0.4318, 0.0483, 0.3126], ["Se", "2i", 0.2245, 0.9656, 0.4932], ["Se", "2i", 0.2357, 0.7755, 0.0794], ["Se", "2i", 0.4842, 0.6025, 0.7353]], "relaxed_in": "r²SCAN+rVV10", "starting_structure": "a calculated one from the Materials Project"}, "ground_state": {"method": "r²SCAN+rVV10", "program": "our DFT code", "energy_above_hull_meV_per_atom": 0, "magnetic_order": "none"}, "notes_on_the_results": {"notes": ["Aligned by the mean electrostatic potential, HSE06's valence-band top lies 0.14 eV below r²SCAN+rVV10's, and its conduction-band bottom 0.21 eV above r²SCAN+rVV10's, whose gap is 1.25 eV with the supercell's settings. These values leave out spin–orbit coupling, which narrows the ground state's gap by 0.04 eV. Unless it is said below, a deep level stays put while those edges move, so its depth changes by that edge's shift.", "The level (+2/0) takes more than one electron at once (negative U), and there the charge +1 lies 0.29 eV higher. The level (0/−1) isn't settled, since if the localised hole comes out too deep, it comes out too near the valence band. The crossing (0/−2) doesn't depend on that, and lies 0.73 eV above the valence-band top. At the level (−1/−2) the hole is localised on and around one Se (one with 2 Se neighbours), though it is at the point of spreading. Its energy is taken from the orbital that it empties, in the distorted cell with that orbital filled, since r²SCAN would spread it out, and moves with the valence-band top from r²SCAN to HSE06. In our tests holes that spread this far over their neighbours came out 0.2 to 0.3 eV too deep in a cell of the usual size.", "At a charge of +2, it has 3 Se at 2.31 to 2.49 Å, where Ge had 4 Se at 2.31 to 2.42 Å (of which 1 Se is now 3.43 Å away), and lies 0.4 Å off the site, and one Se atom has moved 1.2 Å away from the defect's site. At a charge of 0, it has 3 Se at 2.33 to 2.60 Å, where Ge had 4 Se at 2.31 to 2.42 Å (of which 1 Se is now 2.93 Å away). At a charge of −2, it has 3 Se at 2.44 to 2.76 Å, where Ge had 4 Se at 2.31 to 2.42 Å (of which 1 Se is now 3.54 Å away), and lies 0.8 Å off the site. At a charge of −1 the defect has the localised hole. 33% of its orbital is on one Se, with 27% in all on two more Se nearby. The first Se's 2 bonds to Se, of 2.45 Å, shorten by between 0.05 and 0.11 Å.", "The following capture's numbers are only for information, and aren't settled, since the carrier is loosely trapped, and in GaN such a one's emission came out 0.8 eV too low. At a charge of −1 the defect can capture an electron from the conduction-band bottom, which frees 0.73 eV. The atoms then move, by 7.6 amu^½ Å in mass-weighted distance, and give 0.26 eV to phonons, so the emission peaks at 0.47 eV. Of that relaxation, 0.12 eV is the correction for the cell's size, mostly for the ions' polarisation beyond it. The motion and its forces are only those within the cell. By the forces that set off that motion, the phonons' mean energy is 16 meV, and so the Huang–Rhys factor is 17. That makes the band 0.15 eV wide at half its height in the cold, and 0.28 eV at 300 K. The two states' parabolas cross 0.21 eV up, which is the classical barrier to capture without light. Any error in HSE06's gap passes into these energies.", "These numbers aren't settled, and are only for information. Counted from the valence-band top, the runs put the level (0/−1) at 0.59 eV.", "With the Fermi level less than 0.28 eV below the conduction-band bottom its energy is below zero, so it would form until it had pushed the Fermi level back.", "The charge −1 is stable by only 0.14 eV, which is within this method's error, so it may not be stable at all. Only the nearest neighbours are listed, so longer bonds may be left out."]}, "run_times": {"this_property": ["Our DFT code, r²SCAN single point (12 atoms, 36 k-points): 15 s on 4 vCPUs (AMD EPYC).", "Our DFT code, r²SCAN single point (12 atoms, 120 k-points): 12 s on 16 vCPUs (AMD EPYC).", "Our DFT code, r²SCAN single point with band energies, 3 runs (12 atoms, 36 k-points): from 11 s (bands at 75 k-points) to 15 s (bands at 106 k-points) on 16 vCPUs (AMD EPYC), summing to 39 s.", "Our DFT code, HSE06 single point with band energies (12 atoms, 48 k-points, bands at 5 k-points): 2.6 min on 32 vCPUs (Intel Xeon).", "Our DFT code, r²SCAN single point with band energies (12 atoms, 60 k-points, bands at 4 k-points): 34 s on 4 vCPUs (Intel Xeon).", "Our DFT code, r²SCAN DFPT Γ-point phonons, permittivity and Born charges with their ground state (12 atoms, 80 k-points, 180-point k-mesh for the density and further k-points of its own for the field's response): 2.4 min on 16 vCPUs (AMD EPYC).", "Our DFT code, r²SCAN DFPT Γ-point phonons with their ground state (12 atoms, 280 k-points): 3.2 min on 16 vCPUs (AMD EPYC).", "pydefect, finite-size charge corrections, 22 runs: 2 to 5 s each on 4 vCPUs, summing to 60 s.", "Its runs, timed or not, include those on the perfect crystal, and any on an element, but not those behind its hull of competing phases."]}}